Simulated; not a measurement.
{"material": "YTe on α-Ga₂O₃(0001)", "family": "contacts to zinc oxide and gallium oxide", "design": {"semiconductor": "alpha-Ga2O3", "face": "(0001)", "contact": "YTe"}, "name": "YTe on α-Ga₂O₃(0001)", "semiconductor": "alpha-Ga2O3", "semiconductor_face": "(0001)", "contact": "YTe", "contact_structure": "relaxed from COD 9008769", "contact_space_group": "Fm-3m", "spin": "none, so any magnetic order is left out", "terminating_element": null, "segregated_element": null, "method": "Periodic cells of alternating semiconductor and contact, each with two interfaces and its own orientation of the contact, which takes the strain. The learned potential PET-MAD chose each cell's endings and arrangement. Our DFT code then relaxed all but the semiconductor's middle in r²SCAN (PAW, 480 eV). A barrier joins r²SCAN's Fermi level to the bulk's HSE06 band edges through the electrostatic potential in that middle, with spin–orbit coupling in the valence edge. It and the interface energy are means of the cell's two interfaces. The interface energy is against the bulk semiconductor and the strained contact, whose strain energy is the learned potential's, at the chemical potentials given, which are in the middle of any range that is left free, and against the pure element for any added atoms. That with no reservoir has each cell at the potentials that favour it least, of those that the two crystals allow. A relaxation has settled once its forces are under 0.12 eV/Å and the next step promises under 0.03 eV, or once they are under 0.35 eV/Å and two steps have gained under 0.03 eV.", "check_against_measurements": {"summary": "This method failed its comparison with measurements on such contacts. Against published electron barriers of 28 contacts on ZnO and β-Ga₂O₃, it was 0.57 eV off (root mean square), and 0.28 eV too low on average. The difference between two contacts was 0.75 eV off, which is worse than the 0.25 eV of predicting none, as it makes barriers vary with the metal far more than measured ones do. Compounds and interface energies are unchecked. That comparison came before the search was made to favour stoichiometric faces, and a rerun of most of its cases was still worse than predicting none. The calculated gaps of ZnO and β-Ga₂O₃ are only 2.50 and 4.19 eV, against a measured 3.35 (as quoted in Allen's thesis, University of Canterbury, 2008) and 4.88 (as quoted by Mock et al., Physical Review B 96, 245205, 2017), so hole barriers are probably too low. So these values are this method's, and aren't known to be a real contact's.", "properties": {}}, "notes": ["every interface is clean and at 0 K; the search lets the outer 3 to 4 Å of each crystal mix, which for a reactive metal can take up most or all of the contact, as that may be only 11 Å thick", "the search is short and can miss the lowest arrangement, and the barriers have no image lowering or band bending", "the k-mesh is shifted to leave out the zone's centre, so states at a band's very edge aren't sampled; a negative barrier means that the Fermi level lies in the band, and its size is rough", "VASP supplied the band edges' small steps from the k-mesh to the true extrema, and the spin–orbit shift", "in choosing the cells, any more or less O than a stoichiometric face has was priced at whichever end of the semiconductor's range of chemical potentials favours it least"], "caution": "Some of these results are doubtful; see the notes after them.", "electron_barrier_eV": -0.03, "hole_barrier_eV": 4.65, "hse06_band_gap_eV": 4.62, "interface_energy_J_per_m2": -3.33, "interface_energy_with_no_reservoir_J_per_m2": -0.45, "values_are": "means over the cells", "cells_without_a_result": 0, "barrier_standard_error_eV": 1.19, "barrier_standard_error_is": "from the difference between a cell's two interfaces", "chemical_potentials_against_the_elements_eV": {"Ga": -2.59, "O": -1.72, "Y": -1.54, "Te": -1.54}, "cells": [{"contact_face": "(111)", "contact_strains_percent": [-1.0, -1.0], "area_angstrom2": 64.5, "formula": "Ga54O90Te16Y21", "electron_barrier_eV": -0.03, "hole_barrier_eV": 4.65, "interface_energy_J_per_m2": -3.33, "rough_electron_barriers_at_the_semiconductors_upper_and_lower_faces_from_the_field_in_its_middle_eV": [1.17, -1.22], "k_mesh": [4, 4, 1], "largest_force_eV_per_angstrom": 0.07, "relaxation_settled": true, "thickest_mixed_layer_angstrom": 1.8, "contact_atoms": 37, "contact_atoms_over_3.6_angstrom_from_the_semiconductors": 25, "structure_from_the_learned_potential": {"lattice_angstrom": [[0.0, 8.633, 0.0], [-7.476, -4.317, 0.0], [2.738, 2.719, 39.055]], "species": ["Te", "Te", "Te", "Te", "Y", "O", "Y", "O", "Y", "O", "Y", "O", "O", "O", "Y", "O", "O", "O", "Ga", "Ga", "Ga", "Ga", "Ga", "Ga", "O", "O", "O", "O", "O", "O", "O", "O", "O", "Ga", "Ga", "Ga", "Ga", "Ga", "Ga", "O", "O", "O", "O", "O", "O", "O", "O", "O", "Ga", "Ga", "Ga", "Ga", "Ga", "Ga", "O", "O", "O", "O", "O", "O", "O", "O", "O", "Ga", "Ga", "Ga", "Ga", "Ga", "Ga", "O", "O", "O", "O", "O", "O", "O", "O", "O", "Ga", "Ga", "Ga", "Ga", "Ga", "Ga", "O", "O", "O", "O", "O", "O", "O", "O", "O", "Ga", "Ga", "Ga", "Ga", "Ga", "Ga", "O", "O", "O", "O", "O", "O", "O", "O", "O", "Ga", "Ga", "Ga", "Ga", "Ga", "Ga", "O", "O", "O", "O", "O", "O", "O", "O", "O", "Ga", "Ga", "Ga", "Ga", "Ga", "Ga", "O", "O", "O", "O", "O", "O", "O", "O", "O", "Ga", "Ga", "Ga", "Ga", "Ga", "Ga", "O", "O", "O", "O", "O", "O", "O", "O", "O", "Y", "Y", "Y", "Y", "Te", "Te", "Te", "Te", "Y", "Y", "Y", "Y", "Te", "Te", "Te", "Te", "Y", "Y", "Y", "Y", "Te", "Te", "Te", "Te", "Y", "Y", "Y", "Y"], "cartesian_positions_angstrom": [[-1.614, 6.458, -16.026], [-5.172, -0.14, -15.579], [-1.505, 2.054, -15.492], [-5.218, 4.29, -15.558], [-7.402, 1.062, -13.609], [-2.218, 4.916, -13.058], [-2.786, -1.513, -13.02], [-0.649, 7.314, -12.978], [-3.33, 2.876, -12.868], [-5.507, 2.01, -12.799], [-6.474, 4.184, -12.618], [-3.073, 0.765, -11.996], [-4.548, -1.786, -11.842], [-7.289, 0.067, -11.664], [-5.174, 0.244, -11.214], [-4.696, 3.945, -11.184], [-6.948, -2.939, -11.175], [-1.878, 2.957, -11.164], [-1.588, 4.945, -11.141], [-5.14, -2.877, -10.411], [-2.446, 1.371, -10.284], [-0.14, 2.839, -10.104], [-2.359, 6.919, -9.852], [-4.999, 3.051, -9.51], [-3.39, -0.079, -9.425], [-5.824, -1.304, -9.408], [-5.769, 1.407, -9.274], [-0.886, 4.377, -9.115], [-3.605, 5.695, -8.994], [-1.073, 1.422, -8.977], [-0.731, 7.153, -8.972], [-3.287, 2.677, -8.917], [-5.836, 4.566, -8.884], [-4.996, -0.04, -8.151], [-2.49, 4.305, -8.108], [-0.08, 0.02, -8.084], [-0.044, 5.756, -7.818], [-4.971, 5.678, -7.452], [-2.471, 1.516, -7.412], [-6.523, 0.031, -6.899], [-4.24, -1.324, -6.829], [-1.75, 5.633, -6.818], [-6.712, 2.971, -6.816], [-4.231, 1.269, -6.793], [-6.743, -2.96, -6.752], [-4.006, 4.241, -6.736], [-1.56, 0.017, -6.735], [-1.713, 3.048, -6.709], [0.036, 2.942, -5.907], [-2.476, -1.471, -5.91], [-5.045, 2.839, -5.889], [-4.961, 0.002, -5.302], [-7.487, -4.301, -5.272], [-2.494, 4.298, -5.273], [-3.236, -0.137, -4.53], [-0.762, 1.586, -4.508], [-3.484, 2.85, -4.52], [-5.745, 4.192, -4.521], [-3.264, 5.88, -4.542], [-5.945, -1.432, -4.546], [-0.74, 4.202, -4.522], [-5.75, 1.553, -4.531], [-0.977, 7.184, -4.527], [-2.492, 1.439, -3.657], [-4.984, -2.878, -3.657], [0.0, 5.755, -3.657], [0.0, 2.878, -3.064], [-2.492, -1.439, -3.064], [-4.984, 2.878, -3.064], [-6.72, 0.128, -2.24], [-1.736, 2.75, -2.24], [-6.498, -2.878, -2.24], [-1.736, 0.128, -2.24], [-4.228, -1.567, -2.24], [-1.513, 5.755, -2.24], [-4.228, 4.445, -2.24], [-6.72, 2.75, -2.24], [-4.005, 1.439, -2.24], [-4.984, 0.0, -1.417], [-7.476, -4.316, -1.417], [-2.492, 4.316, -1.417], [-2.492, 1.439, -0.823], [-4.984, 5.755, -0.823], [-7.476, 1.439, -0.823], [-0.757, 1.311, 0.0], [-5.741, -1.311, 0.0], [-0.979, 4.316, 0.0], [-3.249, 5.627, 0.0], [-0.757, 7.322, 0.0], [-3.471, 0.0, 0.0], [-5.741, 1.311, 0.0], [-3.249, 3.006, 0.0], [-5.963, 4.316, 0.0], [0.0, 2.878, 0.823], [-2.492, -1.439, 0.823], [-4.984, 2.878, 0.823], [-4.984, 0.0, 1.417], [-7.476, -4.316, 1.417], [-2.492, 4.316, 1.417], [-4.228, 1.567, 2.24], [-6.72, -0.128, 2.24], [-4.005, -1.439, 2.24], [-6.72, -2.75, 2.24], [-1.736, -0.128, 2.24], [-6.498, 2.878, 2.24], [-1.736, 5.884, 2.24], [-4.228, 4.188, 2.24], [-1.513, 2.878, 2.24], [-2.492, 1.439, 3.064], [-4.984, -2.878, 3.064], [0.0, 5.755, 3.064], [0.0, 2.878, 3.657], [-2.492, -1.439, 3.657], [-4.984, 2.878, 3.657], [-5.759, -1.564, 4.515], [-3.237, 0.135, 4.472], [-5.956, 1.413, 4.52], [-0.753, 7.052, 4.472], [-5.758, 4.446, 4.495], [-0.972, 1.46, 4.516], [-3.239, 2.764, 4.495], [-0.746, 4.432, 4.525], [-3.474, 5.762, 4.475], [-4.94, -0.014, 5.303], [-7.5, -4.341, 5.277], [-2.504, 4.348, 5.311], [-2.538, 1.456, 5.884], [-4.968, -2.897, 5.888], [0.035, 5.764, 5.904], [-1.517, 0.042, 6.682], [-4.258, -1.315, 6.689], [-1.688, 5.656, 6.712], [-4.029, 4.324, 6.731], [-4.236, 1.353, 6.74], [-6.697, 2.986, 6.759], [-1.76, 3.028, 6.81], [-6.69, -3.001, 6.814], [-6.567, -0.027, 6.918], [-0.058, 2.806, 7.491], [-4.964, 2.903, 7.659], [-2.478, -1.401, 7.655], [-0.077, 0.098, 8.084], [-2.282, 4.425, 8.141], [-5.055, -0.164, 8.144], [-3.364, -0.229, 8.853], [-3.08, 5.901, 8.873], [-1.042, 7.448, 8.961], [-3.48, 3.339, 9.138], [-6.033, 3.973, 9.132], [-5.336, 1.435, 9.166], [-0.882, 1.683, 9.062], [-0.694, 4.485, 9.348], [-5.781, -1.574, 9.325], [-3.074, 1.423, 9.915], [-7.171, 2.087, 10.046], [-4.585, 5.268, 10.018], [-7.452, -1.373, 10.567], [-2.574, -1.526, 12.445], [-2.48, 2.769, 12.711], [-6.411, -3.713, 12.627], [-6.252, 0.594, 12.747], [-4.901, -1.667, 14.451], [-1.379, 0.453, 14.54], [-5.045, 2.872, 14.387], [-1.404, 5.097, 14.409], [-3.926, 0.662, 16.172], [-0.066, 2.811, 16.078], [-3.777, 4.831, 16.332], [0.043, 7.011, 16.293], [-6.407, -3.594, 17.97], [-2.57, -1.428, 17.841], [-6.267, 0.397, 18.141], [-2.406, 2.542, 18.032], [-4.909, -1.694, 19.856], [-1.285, 0.446, 19.917], [-5.015, 2.73, 19.751], [-1.4, 4.928, 19.658], [-0.009, 6.776, 21.619], [-3.645, 4.751, 21.687], [-0.063, 2.866, 21.446], [-3.849, 0.551, 21.66]]}, "structure_relaxed_in_r2scan": {"lattice_angstrom": [[0.0, 8.633, 0.0], [-7.476, -4.317, 0.0], [2.647, 2.8, 38.94]], "species": ["Te", "Te", "Te", "Te", "Y", "O", "Y", "O", "Y", "O", "Y", "O", "O", "O", "Y", "O", "O", "O", "Ga", "Ga", "Ga", "Ga", "Ga", "Ga", "O", "O", "O", "O", "O", "O", "O", "O", "O", "Ga", "Ga", "Ga", "Ga", "Ga", "Ga", "O", "O", "O", "O", "O", "O", "O", "O", "O", "Ga", "Ga", "Ga", "Ga", "Ga", "Ga", "O", "O", "O", "O", "O", "O", "O", "O", "O", "Ga", "Ga", "Ga", "Ga", "Ga", "Ga", "O", "O", "O", "O", "O", "O", "O", "O", "O", "Ga", "Ga", "Ga", "Ga", "Ga", "Ga", "O", "O", "O", "O", "O", "O", "O", "O", "O", "Ga", "Ga", "Ga", "Ga", "Ga", "Ga", "O", "O", "O", "O", "O", "O", "O", "O", "O", "Ga", "Ga", "Ga", "Ga", "Ga", "Ga", "O", "O", "O", "O", "O", "O", "O", "O", "O", "Ga", "Ga", "Ga", "Ga", "Ga", "Ga", "O", "O", "O", "O", "O", "O", "O", "O", "O", "Ga", "Ga", "Ga", "Ga", "Ga", "Ga", "O", "O", "O", "O", "O", "O", "O", "O", "O", "Y", "Y", "Y", "Y", "Te", "Te", "Te", "Te", "Y", "Y", "Y", "Y", "Te", "Te", "Te", "Te", "Y", "Y", "Y", "Y", "Te", "Te", "Te", "Te", "Y", "Y", "Y", "Y"], "cartesian_positions_angstrom": [[-1.519, 6.405, -15.984], [-5.086, -0.172, -15.421], [-1.421, 2.028, -15.357], [-5.129, 4.254, -15.427], [-7.418, 1.045, -13.614], [-2.251, 4.944, -13.0], [-2.846, -1.481, -13.226], [-0.738, 7.283, -12.89], [-3.362, 2.876, -12.926], [-5.566, 2.021, -12.712], [-6.538, 4.154, -12.634], [-3.087, 0.798, -11.992], [-4.41, -1.754, -11.765], [-7.316, 0.07, -11.608], [-5.171, 0.258, -11.236], [-4.719, 3.976, -11.177], [-6.929, -2.884, -11.211], [-1.917, 2.998, -11.144], [-1.648, 4.966, -11.171], [-5.152, -2.869, -10.44], [-2.441, 1.386, -10.297], [-0.143, 2.895, -10.154], [-2.366, 6.89, -9.83], [-5.007, 3.056, -9.536], [-3.36, -0.087, -9.407], [-5.825, -1.307, -9.396], [-5.771, 1.407, -9.251], [-0.88, 4.386, -9.062], [-3.614, 5.685, -8.959], [-1.069, 1.438, -8.986], [-0.733, 7.154, -8.955], [-3.304, 2.682, -8.889], [-5.84, 4.562, -8.874], [-4.984, -0.045, -8.166], [-2.494, 4.299, -8.101], [-0.088, 0.036, -8.1], [-0.033, 5.75, -7.828], [-4.973, 5.676, -7.463], [-2.476, 1.516, -7.438], [-6.51, 0.03, -6.874], [-4.243, -1.324, -6.811], [-1.746, 5.627, -6.789], [-6.725, 2.978, -6.786], [-4.228, 1.267, -6.769], [-6.742, -2.959, -6.738], [-4.012, 4.254, -6.702], [-1.56, 0.027, -6.725], [-1.722, 3.037, -6.685], [0.034, 2.942, -5.914], [-2.475, -1.469, -5.918], [-5.045, 2.838, -5.894], [-4.964, 0.002, -5.317], [-7.484, -4.306, -5.284], [-2.496, 4.303, -5.278], [-3.242, -0.139, -4.511], [-0.757, 1.578, -4.488], [-3.483, 2.857, -4.494], [-5.749, 4.189, -4.497], [-3.258, 5.883, -4.516], [-5.95, -1.427, -4.525], [-0.742, 4.198, -4.502], [-5.745, 1.553, -4.51], [-0.981, 7.188, -4.506], [-2.492, 1.439, -3.657], [-4.984, -2.878, -3.657], [0.0, 5.755, -3.657], [0.0, 2.878, -3.064], [-2.492, -1.439, -3.064], [-4.984, 2.878, -3.064], [-6.72, 0.128, -2.24], [-1.736, 2.75, -2.24], [-6.498, -2.878, -2.24], [-1.736, 0.128, -2.24], [-4.228, -1.567, -2.24], [-1.513, 5.755, -2.24], [-4.228, 4.445, -2.24], [-6.72, 2.75, -2.24], [-4.005, 1.439, -2.24], [-4.984, 0.0, -1.417], [-7.476, -4.316, -1.417], [-2.492, 4.316, -1.417], [-2.492, 1.439, -0.823], [-4.984, 5.755, -0.823], [-7.476, 1.439, -0.823], [-0.757, 1.311, 0.0], [-5.741, -1.311, 0.0], [-0.979, 4.316, 0.0], [-3.249, 5.627, 0.0], [-0.757, 7.322, 0.0], [-3.471, 0.0, 0.0], [-5.741, 1.311, 0.0], [-3.249, 3.006, 0.0], [-5.963, 4.316, 0.0], [0.0, 2.878, 0.823], [-2.492, -1.439, 0.823], [-4.984, 2.878, 0.823], [-4.984, 0.0, 1.417], [-7.476, -4.316, 1.417], [-2.492, 4.316, 1.417], [-4.228, 1.567, 2.24], [-6.72, -0.128, 2.24], [-4.005, -1.439, 2.24], [-6.72, -2.75, 2.24], [-1.736, -0.128, 2.24], [-6.498, 2.878, 2.24], [-1.736, 5.884, 2.24], [-4.228, 4.188, 2.24], [-1.513, 2.878, 2.24], [-2.492, 1.439, 3.064], [-4.984, -2.878, 3.064], [0.0, 5.755, 3.064], [0.0, 2.878, 3.657], [-2.492, -1.439, 3.657], [-4.984, 2.878, 3.657], [-5.752, -1.563, 4.482], [-3.243, 0.139, 4.445], [-5.954, 1.413, 4.479], [-0.751, 7.058, 4.444], [-5.766, 4.452, 4.469], [-0.972, 1.45, 4.483], [-3.229, 2.769, 4.472], [-0.751, 4.435, 4.485], [-3.479, 5.757, 4.446], [-4.942, -0.009, 5.304], [-7.502, -4.343, 5.296], [-2.503, 4.355, 5.308], [-2.508, 1.474, 5.9], [-4.999, -2.9, 5.897], [0.036, 5.754, 5.902], [-1.53, 0.028, 6.659], [-4.245, -1.328, 6.657], [-1.701, 5.637, 6.663], [-4.038, 4.304, 6.685], [-4.224, 1.356, 6.701], [-6.69, 2.989, 6.696], [-1.703, 3.012, 6.811], [-6.729, -2.977, 6.8], [-6.527, -0.026, 6.828], [-0.002, 2.861, 7.657], [-4.98, 2.893, 7.655], [-2.49, -1.428, 7.645], [-0.11, 0.114, 8.087], [-2.307, 4.378, 8.108], [-5.04, -0.161, 8.106], [-3.372, -0.257, 8.851], [-3.096, 5.858, 8.833], [-1.026, 7.364, 8.864], [-3.509, 3.292, 9.092], [-6.042, 3.964, 9.079], [-5.371, 1.424, 9.1], [-0.924, 1.599, 9.122], [-0.665, 4.361, 9.198], [-5.891, -1.591, 9.17], [-3.114, 1.398, 9.949], [-7.194, 2.039, 10.013], [-4.615, 5.258, 9.99], [-7.489, -1.429, 10.632], [-2.551, -1.57, 12.423], [-2.489, 2.796, 12.651], [-6.397, -3.742, 12.562], [-6.215, 0.589, 12.648], [-4.916, -1.656, 14.394], [-1.371, 0.475, 14.455], [-5.022, 2.854, 14.383], [-1.346, 5.048, 14.421], [-3.906, 0.633, 16.153], [-0.043, 2.758, 16.05], [-3.787, 4.858, 16.29], [0.052, 7.031, 16.232], [-6.376, -3.638, 17.993], [-2.52, -1.472, 17.825], [-6.312, 0.448, 18.122], [-2.433, 2.623, 17.975], [-4.916, -1.642, 19.839], [-1.304, 0.516, 19.895], [-5.006, 2.746, 19.733], [-1.399, 4.926, 19.646], [-0.04, 6.81, 21.535], [-3.635, 4.812, 21.608], [-0.062, 2.904, 21.445], [-3.839, 0.578, 21.633]]}}], "notes_on_the_results": {"notes": ["in cell 1 one or more of the contact's atoms have at least four O neighbours, as in their oxide, which the mixed layer's thickness can miss; the barrier is that of this reacted interface", "in cell 1 the two interfaces together hold much more O than the semiconductor's formula gives, as the search could add and remove atoms; a real contact with less O to draw on could have another barrier", "at electron barriers under 0.27 eV the Fermi level is inside r²SCAN's own conduction band, whose electrons may hold the barrier up", "in its cell the two crystals have mixed, so the interface isn't abrupt: the barrier there is that of the mixed layer found, and not of the contact's own crystal and face, and the interface energy includes the heat of that reaction, as far as this thin cell and short search let it go", "the search could add or remove atoms at the chemical potentials given, as if from a reservoir, and the interface energy includes what that gained; had the two crystals been their only source, with pure elements left over, the same cells would give −0.45 J/m², or less if those elements reacted in turn"]}, "run_times": ["structure search with the learned potential PET-MAD (181 atoms): 926 s on 16 vCPUs (AMD EPYC).", "r²SCAN relaxation in our DFT code (181 atoms): 245 s on 16 vCPUs (Intel Xeon).", "r²SCAN single point in our DFT code (181 atoms): 1,944 s on 16 vCPUs (Intel Xeon)."]}